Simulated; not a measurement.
{"formula": "La8CuMn7O24", "space_group": "Pm-3m", "property": "magnetic moments under pressure", "method": {"name": "r²SCAN+U (U = 1.7 eV on Mn), from cells of slightly less and more volume with the shape and atoms relaxed, at 0 K", "program": "dft", "known_error": "In our tests of r²SCAN on three strongly magnetic metals, the net moment's fall with pressure was within 12% of the measured one in two of them, but three times too small in YFe₂, and in 29 crystals whose d ln m/d ln V was 1 or more, another meta-GGA found no magnetic order in half, and typically differed by a factor of two in the rest."}, "notes": ["The remaining notes are on the crystal's structure and ground state.", "r²SCAN binds monovalent Cu in oxides too weakly against divalent Cu and the metal, by about 0.1 eV for each Cu atom in our test against measurement. So it makes Cu₂O unstable against CuO and Cu, though the real one is stable.", "r²SCAN+U can choose the wrong magnetic order, or give one to a crystal that really has none."], "caution": "The crystal's structure or ground state is in some doubt; see the notes after the results.", "structure": {"cell": {"a": 7.788}, "sites": [["La", "8g", 0.2469, 0.2469, 0.2469], ["Cu", "1a", 0, 0, 0], ["Mn", "1b", 0.5, 0.5, 0.5], ["Mn", "3c", 0, 0.5, 0.5], ["Mn", "3d", 0.5, 0, 0], ["O", "6e", 0.2556, 0, 0], ["O", "6f", 0.2497, 0.5, 0.5], ["O", "12h", 0.2489, 0.5, 0]], "relaxed_in": "r²SCAN+U (U = 1.7 eV on Mn)", "starting_structure": "a calculated one from the Open Quantum Materials Database"}, "values": {"log_moment_slope_with_log_volume": 0.32, "hydrostatic_bulk_modulus_GPa": 189}, "ground_state": {"method": "r²SCAN+U", "program": "dft", "energy_above_hull_meV_per_atom": 41, "magnetic_order": "ferrimagnetic", "kind_of_order_is_decided_in_this_method": false}, "notes_on_the_results": {"notes": ["With 2% less and more volume (steps of 0.02 in ln V), and the shape and atoms relaxed, in the same magnetic order, the pressure changes by +3.95 and −3.62 GPa, which is a bulk modulus of 189 GPa.", "The integral of the spin density's size, which is 0.74 μB per atom, changes by −0.63% when squeezed and by +0.66% when stretched, so d ln m/d ln V is 0.32. The net moment doesn't change.", "The remaining notes are on the crystal's structure and ground state.", "The Mn ions lie on a symmetry axis and, by a rough count from the net moment, may have their d level partly filled, and no run started from a Jahn–Teller distortion that alternates from ion to ion. So r²SCAN+U could have missed a gap that needs such a distortion, or an order of the orbitals or charges.", "The crystal comes out as a metal with its U, which suits insulators: a U favours moments, and an order of charges or orbitals that would open a gap can be missed."]}, "run_times": {"this_property": ["r²SCAN+U relaxation in a fixed cell, 3 runs (40 atoms, 256 k-points, spin-polarised): from 95 s (5 steps) to 2.2 min (4 steps) on 16 vCPUs (Intel Xeon), summing to 5.7 min."]}}